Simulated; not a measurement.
{"formula": "CaCuMgF6", "space_group": "P-31c", "property": "infrared spectrum", "method": {"name": "r²SCAN, from the harmonic vibrations at Γ and the Born charges, with those charges from Berry phases, and with the electronic permittivity in HSE06", "program": "dft", "known_error": "In our tests of r²SCAN on 200 measured infrared and Raman lines of 41 crystals, half of the frequencies were within 1.6% and nine in ten within 7%, soft ones worst, but no intensity was compared with a measurement; none of those tests was on a magnet."}, "notes": ["In our tests HSE06's electronic permittivity was 5% below the measured one in MnO, and 7 to 25% below PBEsol+U's in four oxides.", "By symmetry, the optical modes are 3A1g + 8Eg, seen in Raman spectra alone; 5A2u + 9Eu, seen in infrared spectra alone; and 4A1u + 5A2g, seen in neither.", "Only a few kinds of bond are examined in naming a mode's motion, so it may also stretch others.", "The magnetic order has less symmetry than the atoms, and the modes are averaged over its domains, so any splitting that it causes is left out.", "The lines are at their harmonic, transverse frequencies. Stability away from Γ wasn't calculated. Intensities are areas, averaged over directions and for a mole of the formula as it's written. A relative one has the largest as 100, and is null where symmetry forbids the line. Brackets give the direction of the field that is absorbed. Only the main shares of the kinetic energy are given.", "The remaining notes are on the crystal's structure and ground state.", "r²SCAN can choose the wrong magnetic order, or give one to a crystal that really has none."], "caution": "The crystal's structure or ground state is in some doubt; see the notes after the results.", "structure": {"cell": {"a": 5.198, "c": 9.756}, "sites": [["Ca", "2b", 0, 0, 0], ["Cu", "2c", "1/3", "2/3", 0.25], ["Mg", "2d", "2/3", "1/3", 0.25], ["F", "12i", 0.0055, 0.3562, 0.6387]], "relaxed_in": "r²SCAN", "starting_structure": "a calculated one from the Alexandria database"}, "values": {"infrared_active_lines": 14, "strongest_line_cm-1": 387, "its_intensity_km_per_mol": 937, "total_intensity_km_per_mol": 2249, "highest_polar_longitudinal_frequency_cm-1": 558, "lines": [{"frequency_cm-1": 97, "symmetry": "Eg", "relative_intensity": null, "raman_active": true, "kinetic_energy": "F 55%, Cu 35%"}, {"frequency_cm-1": 114, "symmetry": "A2g", "relative_intensity": null, "raman_active": false, "kinetic_energy": "Cu 48%, F 48%"}, {"frequency_cm-1": 128, "symmetry": "Eu (⊥ c)", "relative_intensity": 0, "raman_active": false, "kinetic_energy": "F 92%"}, {"frequency_cm-1": 135, "symmetry": "A2u (∥ c)", "relative_intensity": 11, "raman_active": false, "kinetic_energy": "F 74%, Ca 24%"}, {"frequency_cm-1": 160, "symmetry": "Eg", "relative_intensity": null, "raman_active": true, "kinetic_energy": "F 97%"}, {"frequency_cm-1": 165, "symmetry": "A2g", "relative_intensity": null, "raman_active": false, "kinetic_energy": "F 44%, Mg 28%, Cu 28%"}, {"frequency_cm-1": 174, "symmetry": "A2u (∥ c)", "relative_intensity": 0, "raman_active": false, "kinetic_energy": "Cu 48%, Mg 24%, F 22%"}, {"frequency_cm-1": 179, "symmetry": "Eu (⊥ c)", "relative_intensity": 3, "raman_active": false, "kinetic_energy": "Ca 64%, F 30%"}, {"frequency_cm-1": 189, "symmetry": "Eu (⊥ c)", "relative_intensity": 24, "raman_active": false, "kinetic_energy": "F 70%, Ca 26%"}, {"frequency_cm-1": 218, "symmetry": "Eg", "relative_intensity": null, "raman_active": true, "kinetic_energy": "F 81%, Cu 16%"}, {"frequency_cm-1": 222, "symmetry": "A1u", "relative_intensity": null, "raman_active": false, "kinetic_energy": "F 99%"}, {"frequency_cm-1": 224, "symmetry": "Eu (⊥ c)", "relative_intensity": 3, "raman_active": false, "kinetic_energy": "Ca 52%, Cu 25%, F 23%"}, {"frequency_cm-1": 242, "symmetry": "A1u", "relative_intensity": null, "raman_active": false, "kinetic_energy": "Ca 79%, F 21%"}, {"frequency_cm-1": 246, "symmetry": "A1g", "relative_intensity": null, "raman_active": true, "kinetic_energy": "F 100%"}, {"frequency_cm-1": 255, "symmetry": "A2g", "relative_intensity": null, "raman_active": false, "kinetic_energy": "F 77%, Mg 20%"}, {"frequency_cm-1": 262, "symmetry": "Eu (⊥ c)", "relative_intensity": 1, "raman_active": false, "kinetic_energy": "F 93%"}, {"frequency_cm-1": 267, "symmetry": "Eg", "relative_intensity": null, "raman_active": true, "kinetic_energy": "F 97%", "motion": "stretches Cu–F"}, {"frequency_cm-1": 301, "symmetry": "Eg", "relative_intensity": null, "raman_active": true, "kinetic_energy": "F 45%, Cu 28%, Mg 27%"}, {"frequency_cm-1": 309, "symmetry": "A2u (∥ c)", "relative_intensity": 11, "raman_active": false, "kinetic_energy": "Ca 53%, F 32%"}, {"frequency_cm-1": 313, "symmetry": "Eu (⊥ c)", "relative_intensity": 13, "raman_active": false, "kinetic_energy": "F 33%, Cu 28%, Mg 22%"}, {"frequency_cm-1": 328, "symmetry": "Eg", "relative_intensity": null, "raman_active": true, "kinetic_energy": "F 98%"}, {"frequency_cm-1": 337, "symmetry": "Eu (⊥ c)", "relative_intensity": 0, "raman_active": false, "kinetic_energy": "F 89%"}, {"frequency_cm-1": 367, "symmetry": "A2u (∥ c)", "relative_intensity": 13, "raman_active": false, "kinetic_energy": "F 82%, Cu 18%", "motion": "stretches Cu–F"}, {"frequency_cm-1": 375, "symmetry": "A2g", "relative_intensity": null, "raman_active": false, "kinetic_energy": "F 78%", "motion": "stretches Cu–F and Mg–F"}, {"frequency_cm-1": 387, "symmetry": "Eu (⊥ c)", "relative_intensity": 100, "raman_active": false, "kinetic_energy": "F 67%, Mg 22%", "motion": "stretches Cu–F"}, {"frequency_cm-1": 388, "symmetry": "Eg", "relative_intensity": null, "raman_active": true, "kinetic_energy": "F 73%, Mg 15%", "motion": "stretches Cu–F"}, {"frequency_cm-1": 398, "symmetry": "A1g", "relative_intensity": null, "raman_active": true, "kinetic_energy": "F 100%"}, {"frequency_cm-1": 406, "symmetry": "A1u", "relative_intensity": null, "raman_active": false, "kinetic_energy": "F 99%"}, {"frequency_cm-1": 429, "symmetry": "A2u (∥ c)", "relative_intensity": 39, "raman_active": false, "kinetic_energy": "Mg 53%, F 44%", "motion": "stretches Mg–F"}, {"frequency_cm-1": 455, "symmetry": "Eu (⊥ c)", "relative_intensity": 22, "raman_active": false, "kinetic_energy": "F 57%, Mg 40%", "motion": "stretches Mg–F"}, {"frequency_cm-1": 456, "symmetry": "Eg", "relative_intensity": null, "raman_active": true, "kinetic_energy": "F 54%, Mg 44%", "motion": "stretches Mg–F"}, {"frequency_cm-1": 462, "symmetry": "A1g", "relative_intensity": null, "raman_active": true, "kinetic_energy": "F 100%"}, {"frequency_cm-1": 490, "symmetry": "A1u", "relative_intensity": null, "raman_active": false, "kinetic_energy": "F 81%, Ca 19%"}, {"frequency_cm-1": 528, "symmetry": "A2g", "relative_intensity": null, "raman_active": false, "kinetic_energy": "F 54%, Mg 37%", "motion": "stretches Mg–F"}]}, "ground_state": {"method": "r²SCAN", "program": "dft", "energy_above_hull_meV_per_atom": 54, "magnetic_order": "ferromagnetic", "kind_of_order_is_decided_in_this_method": false}, "notes_on_the_results": {"notes": ["The Born charges, as means over directions and each element's atoms, are 2.43 for Ca, 2.04 for Cu, 1.99 for Mg and −1.07 for F. A line's dipole needn't follow from the mean Born charges, since their principal values run from −1.44 to −0.72 for F.", "The remaining notes are on the crystal's structure and ground state.", "The magnetic order is undecided, since the lowest states are too close to rank with confidence.", "A distortion to a lower symmetry strains the crystal by up to 2.4% and shifts atoms by up to 0.08 Å, which is averaged out in the structure that is given.", "Without a U, the gap in r²SCAN of a compound with moments on an open d shell can be several times too narrow."]}, "run_times": {"this_property": ["r²SCAN finite-difference Γ-point phonons with their ground state (18 atoms, 96 k-points, spin-polarised): 12 min on 16 vCPUs (Intel Xeon).", "r²SCAN single point with Berry-phase polarisation, 28 runs (18 atoms, 256 k-points, spin-polarised): 10 to 92 s each on 16 vCPUs, summing to 21 min.", "HSE06 single point (18 atoms, 40 k-points, spin-polarised): 43 s on 16 vCPUs (AMD EPYC).", "HSE06 DFPT permittivity and Born charges with their ground state (18 atoms, 40 k-points, further k-points of its own for the field's response, spin-polarised): 7.6 min on 32 vCPUs (Intel Xeon).", "Together these used 13 vCPU-hours."]}}